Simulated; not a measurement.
{"step": "RuCp2* → Ru(Cp)* + (Cp)*", "covered_by": "(Cp)*, 3 in the cell, or 1.8 a nm²", "abbreviations": {"Cp": "cyclopentadienyl, C5H5"}, "face": "Ru(10-15)", "about": "Part of a network of reactions for the thermal atomic layer deposition of Ru on itself. The slab was cut from the crystal at rev-vdW-DF2's lattice (a = 2.711, c = 4.276 Å), and is 7.2 Å thick, with its lowest 50% of atoms held. It has narrow (0001) terraces, between steps of both close-packed sorts. In rev-vdW-DF2's tests of this slab with Cl, CO and an adatom, a finer k-mesh than the energies' moved an energy of adsorption by up to 0.01 eV (0.6%), a wider cell (where the site was the same) by 0.01 eV (0.6%), and more held layers by 0.13 eV (7.0%), where the percentages are of those energies' mean size.", "method": "Plane-wave PAW DFT in our DFT code. rev-vdW-DF2 made the structures and vibrations, from starts that learned potentials proposed, and r²SCAN+rVV10, optB88-vdW and RPBE are single points on those structures. optB88-vdW is close kin to rev-vdW-DF2, so their agreement shows little. RPBE has no dispersion, so it binds large fragments too weakly, to the slab and to each other. A star marks what is adsorbed. Energies are electronic, with no zero-point energy unless they say so. PET-MAD ran with D3 dispersion. The slab is Ru100, with its lowest 50 atoms held, in a cell of 1.69 nm² by 25 Å, with a dipole correction. Its k-mesh is 2×2 shifted for structures and 2×2 shifted for energies, which are extrapolated from a Gaussian smearing of 0.2 eV. Each energy had a search for lower electronic states. rev-vdW-DF2's also tested for a magnet, and the other methods have spin only where it found one. In a bond or a structure the slab's atoms are marked (s) and the layer's (l), and z is from the slab's highest atom under the layer alone. Atoms count as bonded within 1.22 times the sum of their covalent radii plus 0.1 Å, and hollows of different stacking aren't told apart. Wavenumbers are with the slab held still, so by the reduced mass the stretch of a bond to one of its atoms is too low, by up to about half where that atom is much the lighter. The layer is held still too, so the stretch of a heavy atom's bond to one of its light atoms can be several times too low. The layer's copies are spectators, and whatever the equation names is added to them. Every structure has that same count, which stay whole on the slab but are arranged anew, and its energy is taken against the layer alone, as its own search arranged it, which needn't be the lowest way. What is added can squeeze the spectators into the rest of a small cell, which can cost more than on a wide face at this coverage. Only a metal atom that is added, bare or in a complex, may bond to spectators, and not if one of its ligands is their like. Any other bond to one counts as another species, and so as another step. Whether such a layer would form, or last at a process's temperature, isn't tested here. Each reactant and product is at its lowest found, in a cell of its own with the whole layer. But RuCp2* was sought by landing the free molecule, so a lower form may lie behind a barrier. A path may pass through such a form, and the values still count from the given one.", "the_layer_alone_in_rev-vdW-DF2": {"copies_by_their_bonds": {"C to 1 Ru (×4); C to 2 Ru": 2, "C to 1 Ru (×5)": 1}}, "search": "The learned potential PET-MAD began 32 scans, tried tops in 80 further arrangements of the spectators, and refined the lowest. Another search began from a low pose of RuCp2* that DFT had relaxed. DFT tried only the lowest few paths, and a lower one may exist. Moves between sites, of the spectators too, are taken to be faster than the step.", "known_errors": ["Against 15 barriers of small molecules on Ru, Rh, Ir and NiAl, derived from measurements (three are those of functionals that match molecular beams, one of them RPBE), the mean absolute error was 0.41 eV (46% of the mean size) in rev-vdW-DF2, 0.50 (55%) in r²SCAN+rVV10, 0.35 (39%) in optB88-vdW and 0.16 (18%) in RPBE. On average rev-vdW-DF2 put the 7 from the gas 0.56 eV (77%) too low, the 5 splittings on the surface 0.29 eV (31%) too low and the 3 recombinations 0.28 eV (22%) too high. In rev-vdW-DF2, 29 differences between them of over 0.2 eV (0.87 on average) were 58% off, and 86% had the right sign. So rev-vdW-DF2 missed our pass mark (0.2 eV and 25%, with differences under 50% off and 85% right in sign). RPBE met it. Trends between faces are barely tested. No measured case had a halogen, a precursor or a large ligand, or was on Mo or a silicide.", "In all 26 whole reactions that were checked against tabulated enthalpies (of metal halides, carbonyls and RuO₄), all four methods put the way from the gaseous precursor to the film too far uphill, by a mean 1.6 to 1.9 eV a molecule (47% to 57% of the mean size). Their spread doesn't show this error, and how it's shared among the steps is unknown.", "That check is of clean faces. Among spectators only two values were checked, water's binding among O on Ru and CO's barrier to burning among O on Rh (with 0.44 of a layer, against the measured 0.5), and the mean absolute error was 0.18 eV (20% of the mean size) in rev-vdW-DF2, 0.33 (37%) in r²SCAN+rVV10, 0.18 (21%) in optB88-vdW and 0.27 (30%) in RPBE. These are too few for a pass.", "A lower arrangement may exist. A fragment that is no step's reactant has seldom had such a start.", "Of 161 random states and tops on covered faces, a search twice as long from another seed found one lower by over 0.1 eV for 29 (18%), by 1.12 eV at most, and only a higher one for 25. It found one for 1 of the 2 that had none.", "In 14 random cases with no spin in the narrower cells, VASP's r²SCAN+rVV10 gave the saddles' heights over their two ends within 0.008 eV of this program's on average (1.0% of their mean size), and 0.04 eV at worst."], "outcome": "The top is a saddle that was converged on DFT's forces, with a negative curvature along its mode. DFT relaxations from its two sides gave the structures before and after it. Those could stop at 0.05 eV/Å, so either may be a shelf and no true minimum. The Ru–C distance is already 2.78 Å in the minimum before this saddle, which is past what counts as a bond. DFT also followed that first stretch, and its top lies 0.16 eV lower in rev-vdW-DF2, though that is no converged saddle.", "top_above_the_reactants_eV": {"covered": {"rev-vdW-DF2": 0.19, "r²SCAN+rVV10": 0.17, "optB88-vdW": 0.11, "RPBE": 0.09, "range": "0.10 eV, 71% of their mean size (0.08 eV without RPBE)"}, "clean": {"rev-vdW-DF2": 0.09, "r²SCAN+rVV10": 0.02, "optB88-vdW": 0.21, "RPBE": 0.13}}, "top_above_the_free_molecule_eV": {"covered": {"rev-vdW-DF2": -2.4, "r²SCAN+rVV10": -2.77, "optB88-vdW": -2.36, "RPBE": 0.75, "range": "3.52 eV, 170% of their mean size (0.41 eV without RPBE)", "signs": "differ, but only by RPBE's"}, "clean": {"rev-vdW-DF2": -3.32, "r²SCAN+rVV10": -3.77, "optB88-vdW": -3.08, "RPBE": -0.46}}, "rise_of_the_top_from_the_clean_face_eV": {"rev-vdW-DF2": 0.92, "r²SCAN+rVV10": 1.01, "optB88-vdW": 0.71, "RPBE": 1.21, "range": "0.50 eV, 52% of their mean size (0.30 eV without RPBE)", "signs": "agree"}, "entrance": "PET-MAD pressed the molecule through the layer onto the slab and lifted it off in several ways, and DFT relaxed only the highest point of the lowest one or two, with the height of its centre held and springs that keep its bonds from stretching far, which can raise it. A point whose layer then moved by over 0.8 Å is passed over, so the easiest way in may be lower. It lay 4.7 Å from the slab, and at -0.33 eV against the free molecule in rev-vdW-DF2. So no clear barrier over the gas was seen, but the potential may hide one further in. The layer moved by up to 0.3 Å in that relaxation, so a point further in may lie higher.", "rates": {"about": "By transition-state theory, at kT/h over the highest in free energy of the top and the two sides, with no tunnelling, diffusion or count of equivalent paths. Where two fragments meet, a constant is per site, and is to be multiplied by both coverages. The adsorbate's atoms vibrate harmonically on a rigid slab, with imaginary modes and those under 50 cm⁻¹ raised to that, which understates the entropy of what is loosely bound. They leave out the layer's own vibrations and the entropy of its arrangements. The products apart have no energy here, so no rise to them is counted.", "°C": [200, 300, 400], "forward": {"rev-vdW-DF2_zero_point_change_to_the_top_eV": 0.02, "rev-vdW-DF2_prefactor_over_the_top_at_300_°C_per_s": "1.5e+13", "log10_rate_constant_per_s": {"rev-vdW-DF2": [10.8, 11.3, 11.6], "r²SCAN+rVV10": [11.1, 11.5, 11.8], "optB88-vdW": [11.8, 12.0, 12.3], "RPBE": [11.9, 12.2, 12.4], "range": [1.1, 0.9, 0.8], "range_without_RPBE": [1.0, 0.7, 0.7]}}, "from_the_gas": {"about": "Of an ideal gas that is trapped at every collision, and then either leaves or takes this step, on 15 sites a nm². It assumes a free way to where the path begins, which may be a ready hole in the layer, so the real chance may be orders of magnitude lower.", "collisions_per_site_and_s_at_10_Pa": [5300.0, 4800.0, 4500.0], "log10_chance_per_collision_if_the_way_in_is_free": {"rev-vdW-DF2": [0.0, 0.0, 0.0], "r²SCAN+rVV10": [0.0, 0.0, 0.0], "optB88-vdW": [0.0, 0.0, 0.0], "RPBE": [-12.3, -10.9, -9.8], "range": [12.3, 10.9, 9.8], "range_without_RPBE": [0.0, 0.0, 0.0]}}}, "in_rev-vdW-DF2": {"apart": {"RuCp2*": "Ru to 5 Ru; C to 1 Ru (×5); C to 2 Ru"}, "along_the_path": {"before": {"eV_against_the_top_on_the_structures_mesh": -0.16, "parting_Ru1–C2_Å": 2.78, "bonded": "Ru to 5 Ru; C to 1 Ru (×6)"}, "top": {"eV_against_the_top_on_the_structures_mesh": 0.0, "parting_Ru1–C2_Å": 3.08, "bonded": "Ru to 5 Ru; C to 1 Ru (×5)"}, "after": {"eV_against_the_top_on_the_structures_mesh": -0.31, "parting_Ru1–C2_Å": 3.41, "bonded": "Ru to 5 Ru; C to 1 Ru (×4)"}}, "at_the_top": {"bonds_to_the_slab_Å": {"Ru1–Ru(s)": [2.55, 2.56, 2.57, 2.7, 2.82], "C4–Ru(s)": [2.17], "C6–Ru(s)": [2.22], "C8–Ru(s)": [2.28], "C10–Ru(s)": [2.18], "C16–Ru(s)": [2.4]}, "own_bonds_Å": {"C2–C4": 1.43, "C4–C6": 1.44, "C6–C8": 1.47, "C2–C10": 1.45, "C8–C10": 1.43, "Ru1–C12": 2.31, "Ru1–C14": 2.51, "C12–C14": 1.41, "C14–C16": 1.44, "C16–C18": 1.43, "Ru1–C20": 2.25, "C12–C20": 1.43, "C18–C20": 1.44}, "bader_charge_e": -0.51, "bader_charges_e": {"Ru1": 0.19, "C2": -0.11, "C4": -0.13, "C6": -0.12, "C8": -0.11, "C10": -0.13, "C12": -0.11, "C14": -0.09, "C16": -0.14, "C18": -0.1, "C20": -0.13}, "work_function_eV": {"the_layer_alone": 3.99, "with_it": 3.7}, "wavenumbers_cm-1": "45i 88 96 117 120 149 154 160 175 186 204 219 259 295 357 536 550 559 576 611 671 685 713 715 742 751 779 794 805 822 831 837 891 930 979 985 999 1010 1043 1048 1051 1063 1091 1224 1235 1293 1306 1309 1327 1348 1372 1389 1416 3038 3039 3104 3111 3122 3135 3138 3149 3154 3163", "to_the_nearest_spectators_Å": ["H17–H(l) 1.81", "H15–H(l) 1.90", "H5–H(l) 2.10"], "structure_Å": "Ru1 0.00 0.00 0.81; C2 -2.85 0.45 1.89; H3 -1.91 1.00 2.00; C4 -4.13 1.09 1.98; H5 -4.26 2.11 2.33; C6 -5.13 0.05 1.90; H7 -6.16 0.18 2.20; C8 -4.43 -1.24 1.92; H9 -4.89 -2.17 2.26; C10 -3.02 -0.99 1.99; H11 -2.28 -1.68 2.38; C12 -0.05 -0.41 3.09; H13 -0.99 -0.23 3.62; C14 1.04 0.48 3.04; H15 1.09 1.45 3.54; C16 2.17 -0.17 2.43; H17 3.19 0.17 2.53; C18 1.71 -1.47 2.03; H19 2.29 -2.34 1.72; C20 0.31 -1.59 2.37; H21 -0.25 -2.51 2.28; Ru(s) 0.55 0.56 -1.63; Ru(s) -0.82 -1.75 -0.86; Ru(s) -2.02 0.69 -0.84; Ru(s) 2.43 0.03 0.05; Ru(s) 1.18 2.44 0.04; Ru(s) -4.62 0.84 -0.11; Ru(s) -3.39 -1.53 -0.09; H(l) 4.27 -1.28 2.48; H(l) 0.22 2.85 2.60; H(l) -4.46 4.19 2.21"}}, "notes": ["RuCp2* is bound differently on the clean face (Ru to 5 Ru; C to 1 Ru (×6)), so the two faces' values are of unlike states.", "The two faces' tops are bound in unlike ways, so their difference includes a change of path.", "In RPBE the reactant lies above the free molecule at this structure, so barriers and rates from that state mean little there."], "doubts": ["Some of these results are doubtful; see the notes after them."], "notes_on_the_results": {"doubts": ["RuCp2* has a ring that lies on the surface, and holds its Ru by only one carbon, so it's well on the way to splitting.", "In rev-vdW-DF2 1 of 2 starts of RuCp2* on the clean face didn't stay as they were. The lowest of those became Ru(Cp)* + (Cp)*, 1.53 eV below the given state, which may be short-lived."]}, "run_times": ["a search for a fragment's layers with the learned potential PET-MAD (200 atoms): 5,025 s on 16 vCPUs (AMD EPYC).", "anneals by molecular dynamics, and relaxations with a learned potential, and not DFT (130 atoms): 131 s on one shared H100.", "relaxations with a learned potential, and not DFT (130 atoms): 1 s on one shared H100.", "rev-vdW-DF2 relaxation of a slab in our DFT code, 4 runs (130 atoms): 871 to 1,435 s each on 16 vCPUs (AMD EPYC).", "rev-vdW-DF2 single point on a slab in our DFT code, with a search for lower electronic states, 3 runs (130 to 151 atoms): 138 to 878 s each on 16 vCPUs (AMD EPYC, Intel Xeon).", "a search for a fragment's poses with the learned potential PET-MAD (121 atoms): 1,152 s on 16 vCPUs (AMD EPYC).", "a search for a step's saddles with the learned potential PET-MAD, 3 runs (121 to 151 atoms): 3,770 to 5,044 s each on 16 vCPUs (Intel Xeon).", "a search for a fragment's poses among spectators with the learned potential PET-MAD (151 atoms): 2,185 s on 16 vCPUs (Intel Xeon).", "rev-vdW-DF2 search for a saddle and its ends in our DFT code, with the learned potential PET-MAD choosing the steps, 3 runs (151 atoms): 1,502 to 2,089 s each on 16 vCPUs (AMD EPYC, Intel Xeon).", "r²SCAN+rVV10 single point on a slab in our DFT code, with a search for lower electronic states, 2 runs (130 to 151 atoms): 294 to 363 s each on 16 vCPUs (AMD EPYC).", "optB88-vdW single point on a slab in our DFT code, with a search for lower electronic states, 2 runs (130 to 151 atoms): 73 to 110 s each on 16 vCPUs (AMD EPYC).", "RPBE single point on a slab in our DFT code, with a search for lower electronic states, 2 runs (130 to 151 atoms): 91 to 96 s each on 16 vCPUs (AMD EPYC).", "rev-vdW-DF2 force constants of an adsorbate by finite differences in our DFT code, 4 runs (151 atoms): 1,227 to 1,681 s each on 16 vCPUs (AMD EPYC)."]}